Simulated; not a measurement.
{"series": "Hf0.5Zr0.5O2 with n Si on cation sites and n Ce on cation sites, in a cell of 32 formula units, stress-free", "what_changes": "the number n", "about": "These values are gathered from the members' own records, and the series may have further members that aren't given here. A pair of members is compared in the methods that have both. The methods disagree on it if two put it in opposite orders, each by more than any stated margin, and it's otherwise too close to tell if one is within that margin. Signs are counted likewise. A percentage is null where the mean size is within the margin. Agreement between methods doesn't show that they're right.", "quantities": [{"quantity": "the monoclinic (P2₁/c) phase's energy over the polar phase's, in meV per formula unit"}, {"quantity": "the tetragonal (P4₂/nmc) phase's energy over the polar phase's, in meV per formula unit"}, {"quantity": "the polar phase's gap, in eV", "methods_and_checks": ["DFT, from structures that the learned potential PET-MAD proposed. Each semilocal functional has its own relaxations, and any other method is a single point on those of r²SCAN+rVV10. The gap counts a defect's level. The nearest checks against measurements follow. The HSE06 gap, against a film of Hf0.5Zr0.5O2: 6% too high on 1 value (mark 10%). This met our marks."], "agreement": {"margin": 0.03, "all methods": {"on_each_pair's_order": {"agree": 3, "disagree": 0}}, "PBEsol against r²SCAN+rVV10": {"on_each_pair's_order": {"agree": 3, "disagree": 0}, "mean_difference": -0.373, "mean_absolute_difference_as_percent_of_the_mean_size": 11.9}, "HSE06 against r²SCAN+rVV10": {"on_each_pair's_order": {"agree": 3, "disagree": 0}, "mean_difference": 1.46, "mean_absolute_difference_as_percent_of_the_mean_size": 46.6}, "r²SCAN against r²SCAN+rVV10": {"on_each_pair's_order": {"agree": 1, "disagree": 0}, "mean_difference": -0.025, "mean_absolute_difference_as_percent_of_the_mean_size": 0.7}}}, {"quantity": "the barrier to uniform reversal by the tetragonal structure, in meV per formula unit"}, {"quantity": "the barrier to uniform reversal across the cation planes, in meV per formula unit"}, {"quantity": "the barrier on the lowest free path found, in meV per formula unit"}, {"quantity": "the polarisation that reverses by the tetragonal structure, in μC/cm²", "methods_and_checks": ["DFT, from structures that the learned potential PET-MAD proposed. Each semilocal functional has its own relaxations, and any other method is a single point on those of r²SCAN+rVV10. The nearest checks against measurements follow, for r²SCAN+rVV10. The polarisation by the tetragonal route, against spontaneous ones inferred from Y-doped HfO2 films: 12% off on 3 values (mark 20%). This met our marks. That polarisation, against √3 times the remanent one of (111) HfO2 films with Ce, Y or Zr: 2.1 times as large on 5 values (mark 20%); the changes are 46% off; 2 of 2 go the right way. This missed our marks. A remanent value counts only the part of a film that is polar and switches."], "agreement": {"margin": 0.3, "all methods": {"on_each_pair's_order": {"agree": 1, "disagree": 0}}, "r²SCAN against r²SCAN+rVV10": {"on_each_pair's_order": {"agree": 1, "disagree": 0}, "mean_difference": -2.0, "mean_absolute_difference_as_percent_of_the_mean_size": 3.9}, "PBEsol against r²SCAN+rVV10": {"on_each_pair's_order": {"agree": 1, "disagree": 0}, "mean_difference": 0.6, "mean_absolute_difference_as_percent_of_the_mean_size": 1.2}}}, {"quantity": "the polarisation that reverses across the cation planes, in μC/cm²", "methods_and_checks": ["DFT, from structures that the learned potential PET-MAD proposed. Each semilocal functional has its own relaxations, and any other method is a single point on those of r²SCAN+rVV10. The nearest checks against measurements follow, for r²SCAN+rVV10. The polarisation by the tetragonal route, against spontaneous ones inferred from Y-doped HfO2 films: 12% off on 3 values (mark 20%). This met our marks. That polarisation, against √3 times the remanent one of (111) HfO2 films with Ce, Y or Zr: 2.1 times as large on 5 values (mark 20%); the changes are 46% off; 2 of 2 go the right way. This missed our marks. A remanent value counts only the part of a film that is polar and switches."], "agreement": {"margin": 0.3, "all methods": {"on_each_pair's_order": {"agree": 1, "disagree": 0}}, "r²SCAN against r²SCAN+rVV10": {"on_each_pair's_order": {"agree": 1, "disagree": 0}, "mean_difference": 1.35, "mean_absolute_difference_as_percent_of_the_mean_size": 1.9}, "PBEsol against r²SCAN+rVV10": {"on_each_pair's_order": {"agree": 1, "disagree": 0}, "mean_difference": -0.3, "mean_absolute_difference_as_percent_of_the_mean_size": 0.4}}}]}